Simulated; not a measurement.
{"formula": "Ba2ScPaO6", "space_group": "Fm-3m", "property": "relaxed structure and formation energy", "method": {"name": "r²SCAN", "program": "dft", "known_error": "On compounds of Pa to Cm in our tests, with or without rVV10, it missed over 50 measured formation enthalpies by 0.07 to 0.08 eV per atom and 147 volumes by 2.2% on average. Its competing phases and elements may have used any of our builds. Put on one zero, their energies agreed within 0.13 meV per atom in nine of ten, but about one magnetic run in fifty ended in another state."}, "notes": ["A learned potential took the relaxation's first steps, and DFT finished it. No distortion of lower symmetry was looked for, except any that an order of spins or orbitals brings, so the crystal may be unstable against one.", "The values with spin–orbit coupling rest on a further run, with no atom moved. All the others leave it out. With Pa to Cm we haven't tested the coupling's effect on the formation energy against measurement, and it can differ much between functionals and between programs.", "The hull is built from a list of measured and predicted phases of these elements, in the same method. Most of those were relaxed by a learned potential and then loosely by DFT, which in a few left the potential's cell as it was.", "In our tests the cohesive energies of 22 transition metals missed by 0.4 eV per atom on average, and a compound carries its elements' errors in proportion.", "In our tests the cohesive energies of Th to Cm missed by up to 1 eV per atom.", "The formation energy is relative to bcc Ba, hcp Sc (ferromagnetic in r²SCAN, unlike the real metal; the moments lower that metal by about 40 meV per Sc atom), tetragonal Pa and O₂ molecules.", "Few compounds of Pa have been made, so a missing competing phase is likelier than usual.", "The relaxed crystal is itself among the listed phases, one from the Materials Project.", "Protactinium has no stable isotope, so this crystal is radioactive.", "Where empty 5f levels set the gap, that in r²SCAN can be far narrower than a hybrid functional's, and we haven't tested it against measurement.", "With spin–orbit coupling a gap in r²SCAN is usually too narrow, so it needn't be nearer the real one than the gap without."], "values": {"formation_energy_eV_per_atom": -3.644, "energy_above_hull_meV_per_atom": 5, "cohesive_energy_eV_per_atom": 6.8, "band_gap_eV": 3.82, "gap_is_direct": false, "least_direct_gap_eV": 3.84, "density_g_per_cm3": 6.85, "volume_Å3_per_atom": 15.68, "magnetic_order": "none", "formation_energy_with_spin_orbit_eV_per_atom": -3.657, "band_gap_with_spin_orbit_eV": 3.51, "least_direct_gap_with_spin_orbit_eV": 3.55, "dimensions_of_bonding": 3, "is_polar": false, "nearest_neighbours_Å": {"Sc–O": 2.11, "Pa–O": 2.17, "Ba–O": 3.03}, "neighbours": {"Ba": "12 O at 3.03 Å [BaO₁₂ cuboctahedron]", "Sc": "6 O at 2.11 Å [ScO₆ octahedron]", "Pa": "6 O at 2.17 Å [PaO₆ octahedron]", "O": "1 Sc at 2.11 Å, 1 Pa at 2.17 Å and 4 Ba at 3.03 Å"}, "shortest_distances_of_other_pairs_Å": {"Ba–Sc": 3.71, "Ba–Pa": 3.71}, "lowest_mixture_of_other_formulas": [{"formula": "Ba2Pa2O7", "space_group": "Imma", "share_of_atoms": 0.412, "formation_energy_eV_per_atom": -3.695, "structure_is_by_analogy": true}, {"formula": "Ba3Sc4O9", "space_group": "R-3", "share_of_atoms": 0.4, "formation_energy_eV_per_atom": -3.522, "structure_is_by_analogy": true}, {"formula": "Ba4Pa2O9", "space_group": "P2_1/c", "share_of_atoms": 0.188, "formation_energy_eV_per_atom": -3.489, "structure_is_by_analogy": true}], "energy_above_that_mixture_meV_per_atom": -57}, "structure": {"cell": {"a": 8.56}, "sites": [["Ba", "8c", 0.25, 0.25, 0.25], ["Sc", "4a", 0, 0, 0], ["Pa", "4b", 0.5, 0.5, 0.5], ["O", "24e", 0.2466, 0, 0]], "relaxed_in": "r²SCAN", "before_relaxation": {"source": "a calculated one from the Materials Project", "space_group": "Fm-3m", "cell": {"a": 8.633}, "sites": [["Ba", "8c", 0.25, 0.25, 0.25], ["Sc", "4a", 0, 0, 0], ["Pa", "4b", 0.5, 0.5, 0.5], ["O", "24e", 0.247, 0, 0]]}}, "notes_on_the_results": {"notes": ["Through its 12 O, Ba shares faces with 6 Ba, 4 Sc and 4 Pa, and corners with 12 Ba. Through its 6 O, Sc shares faces with 8 Ba, and corners with 6 Pa. Through its 6 O, Pa shares faces with 8 Ba, and corners with 6 Sc.", "The crystal lies 5 meV per atom above another structure of this formula, one from our own calculations in space group I4/m. That structure has a formation energy of −3.650 eV per atom and 15.6 Å³ per atom, and is listed with 10 atoms in its primitive cell. On its own mesh of k-points, that structure's gap is 3.8 eV in r²SCAN.", "No moments survive from a start with parallel spins.", "The band gap is indirect, from W to X. The least direct gap lies at a point near k = (1, 0.4, 0). Here k is in the reciprocal axes of the conventional cell."]}, "run_times": {"relaxation_and_ground_state": ["r²SCAN single point, 3 runs (10 atoms): from 4 s (6×6×6 k-mesh) to 7 s (4×4×4 k-mesh) on 4 vCPUs (Intel Xeon 6975P-C), summing to 16 s.", "r²SCAN relaxation (10 atoms, 4×4×4 k-mesh, 4 steps): 6 s on 4 vCPUs (Intel Xeon 6975P-C).", "r²SCAN single point with band energies, 2 runs (10 atoms, 4×4×4 k-mesh, bands at 33 k-points): 6 to 7 s each on 4 vCPUs (Intel Xeon 6975P-C).", "r²SCAN+SOC single point with band energies (10 atoms, 4×4×4 k-mesh, bands at 11 k-points): 10 s on 4 vCPUs (AMD EPYC 9R45).", "r²SCAN+SOC single point with band energies (10 atoms, 4×4×4 k-mesh, with a search for the band edges over many further k-points): 5 s on 16 vCPUs (AMD EPYC).", "Together these used 4.3 vCPU-minutes."]}}